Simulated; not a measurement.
{"fragment": "CH3CNCH2", "formula": "C3H5N", "face": "NiSi(111)", "about": "Part of a network of reactions for the thermal atomic layer deposition of NiSi on itself. The slab was cut from the crystal at rev-vdW-DF2's lattice (a = 5.156, b = 3.364, c = 5.600 Å), and is 8.2 Å thick, with its lowest 57% of atoms held and Ni and Si outermost. In rev-vdW-DF2 it had the lowest surface energy, by only 1 to 3%, of 39 endings of 9 low-index faces that aren't polar, each in its smallest cell, at chemical potentials midway between those of the film's equilibria with its two neighbouring solids. In rev-vdW-DF2's tests of this slab with Cl, CO and an adatom, a finer k-mesh than the energies' moved an energy of adsorption by up to 0.01 eV (0.8%), a wider cell (where the site was the same) by 0.009 eV (0.7%), and more held layers by 0.03 eV (2.3%), where the percentages are of those energies' mean size.", "method": "Plane-wave PAW DFT. rev-vdW-DF2 made the structures and vibrations, from starts that learned potentials proposed, and r²SCAN+rVV10, optB88-vdW and RPBE are single points on those structures. optB88-vdW is close kin to rev-vdW-DF2, so their agreement shows little, and RPBE has no dispersion, so it binds large fragments too weakly. A star marks what is adsorbed. Each fragment is alone in its cell on a clean face, where a film that grows is crowded and rough. Energies are electronic, with no zero-point energy unless they say so. The slab is Ni42Si48, with its lowest 51 atoms held, in a cell of 1.16 nm² by 25 Å, with a dipole correction. Its k-mesh is 2×2 shifted for structures and 3×3 shifted for energies, which are extrapolated from a Gaussian smearing of 0.2 eV. Each energy had a search for lower electronic states. rev-vdW-DF2's also tested for a magnet, and the other methods have spin only where it found one. Free molecules and solids were relaxed in rev-vdW-DF2 too, in cells and meshes of their own, and each method has one cutoff for them and the slab. Atoms count as bonded within 1.22 times the sum of their covalent radii plus 0.1 Å, and hollows of different stacking aren't told apart. Wavenumbers are with the slab held still, so by the reduced mass the stretch of a bond to one of its atoms is too low, by up to about half where that atom is much the lighter.", "search": "The learned potential PET-MAD relaxed 112 starts, which were made by docking it at random sites. It then tried 64 changes to the lowest. Another learned potential relaxed 144 more starts. DFT relaxed 5 of the proposed structures.", "known_errors": ["Against 9 binding energies of H, O and small molecules on Ru, Rh and Ir, derived from measurements, the mean absolute error was 0.33 eV (29% of the mean size) in rev-vdW-DF2, 0.49 (43%) in r²SCAN+rVV10, 0.33 (29%) in optB88-vdW and 0.29 (25%) in RPBE. In rev-vdW-DF2, all of them were too strong. RPBE's error is mostly that of NH₃ and two alkanes, which it binds too weakly or not at all. In rev-vdW-DF2, 7 differences between them of over 0.2 eV (0.61 on average) were 25% off, and 100% had the right sign. So rev-vdW-DF2 missed our pass mark (0.2 eV and 25%, with differences under 50% off and 85% right in sign). Trends between faces are barely tested. No measured case had a halogen, a precursor or a large ligand, or was on Mo or a compound.", "A random 75 early fragments were searched again, about three times as hard and from another seed. In rev-vdW-DF2 that found a state over 0.1 eV lower (3% of a mean formation energy) in 6 of them, by at most 0.8 eV. The larger ones among them had had about 50 to 65 starts on PET-MAD, where later ones have 112."], "formation_energy_eV": {"reaction": "3 CH4(g) + NH3(g) → CH3CNCH2* + 5 H2(g)", "rev-vdW-DF2": 2.49, "r²SCAN+rVV10": 2.75, "optB88-vdW": 2.46, "RPBE": 3.96, "range": "1.50 eV, 51% of their mean size (0.29 eV without RPBE)", "signs": "agree"}, "in_rev-vdW-DF2": {"bonded": "C to 1 Si; N to 1 Si; C to 1 Ni and 1 Si", "bonds_to_the_slab_Å": {"C1–Si(s)": [1.95], "N4–Si(s)": [1.77], "C5–Si(s)": [1.97], "C5–Ni(s)": [2.01]}, "own_bonds_Å": {"C1–H2": 1.1, "C1–H3": 1.1, "C1–N4": 1.46, "N4–C5": 1.42, "C5–C6": 1.52, "C6–H7": 1.1, "C6–H8": 1.1, "C6–H9": 1.1}, "bader_charge_e": -1.89, "bader_charges_e": {"C1": -0.28, "H2": 0.03, "H3": 0.03, "N4": -1.38, "C5": -0.34, "C6": 0.03, "H7": 0.01, "H8": -0.01, "H9": 0.02}, "work_function_eV": {"clean": 4.92, "with_it": 4.49}, "d_band_centre_of_the_bonded_atoms_when_clean_eV": -2.02, "largest_move_of_a_slab_atom_Å": 0.27, "poses_and_their_eV_above_it_on_the_structures_mesh": [["C to 1 Si; N to 1 Si; C to 1 Ni and 1 Si", 0.0], ["C to 1 Si; N to 1 Si; C to 1 Ni", 0.05], ["N to 1 Si; C to 2 Si", 0.15], ["C to 1 Ni; N to 1 Si; C to 1 Si", 0.29], ["C to 1 Si (×2)", 0.42]], "structure_Å": "C1 0.00 0.00 1.61; H2 0.17 -0.91 2.21; H3 0.22 0.88 2.23; N4 -1.37 0.05 1.10; C5 -2.06 1.29 1.03; C6 -2.26 1.95 2.38; H7 -2.69 2.96 2.28; H8 -1.32 2.05 2.94; H9 -2.95 1.34 2.99; Si(s) 1.09 -0.01 -0.01; Si(s) -2.01 -1.08 -0.11; Si(s) -1.64 2.54 -0.43; Ni(s) -3.65 1.01 -0.17"}, "run_times": ["a search for a fragment's poses with the learned potential PET-MAD (99 atoms): 568 s on 16 vCPUs (AMD EPYC).", "relaxations with a learned potential, and not DFT (99 atoms): 21 s on one shared H100.", "rev-vdW-DF2 relaxation of a slab, 6 runs (90 to 99 atoms): 40 to 261 s each on 16 vCPUs (AMD EPYC, Intel Xeon).", "rev-vdW-DF2 single point on a slab, with a search for lower electronic states, 4 runs (90 to 99 atoms): 27 to 255 s each on 16 vCPUs (AMD EPYC).", "r²SCAN+rVV10 single point on a slab, with a search for lower electronic states, 2 runs (90 to 99 atoms): 126 to 343 s each on 16 vCPUs (AMD EPYC, Intel Xeon).", "optB88-vdW single point on a slab, with a search for lower electronic states, 2 runs (90 to 99 atoms): 44 to 49 s each on 16 vCPUs (AMD EPYC).", "RPBE single point on a slab, with a search for lower electronic states, 2 runs (90 to 99 atoms): 29 to 58 s each on 16 vCPUs (AMD EPYC, Intel Xeon).", "rev-vdW-DF2 force constants of an adsorbate by finite differences in the DFT code, 2 runs (99 atoms): 819 to 1,277 s each on 16 vCPUs (Intel Xeon)."]}